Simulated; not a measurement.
{"formula": "LiTlO", "space_group": "R-3m", "property": "spin–orbit splittings at the band edges", "method": {"name": "r²SCAN with spin–orbit coupling", "program": "dft", "known_error": "In our tests on 11 semiconductors with no atom heavier than tellurium, r²SCAN's split-off energies were typically 5% under the measured ones (in Carrier and Wei, arXiv:cond-mat/0403409), while its gaps are usually too narrow, and its spin splittings have had only one test against measurement (Sakano et al., arXiv:1205.3005)."}, "notes": ["The bands, and so the gap, were made self-consistent with spin–orbit coupling, with no atom moved.", "The crystal has an inversion, which with time reversal keeps every level twofold, so no band's spins are split.", "Coordinates of k are in the reciprocal axes of the conventional cell.", "The remaining notes are on the crystal's structure and ground state.", "The gap in r²SCAN+rVV10 is typically 20 to 30% too narrow, by our tests."], "values": {"r²SCAN_gap_without_the_coupling_eV": 1.88, "r²SCAN_gap_with_the_coupling_eV": 1.81, "valence_top_at": "near k = (0.29, 0.29, 0.01)", "conduction_bottom_at": "near k = (0, 0.48, 0.17)", "valence_spin_splitting_meV": 0, "valence_spin_splitting_coefficient_α_eV_Å": 0, "conduction_spin_splitting_meV": 0, "conduction_spin_splitting_coefficient_α_eV_Å": 0}, "structure": {"cell": {"a": 3.365, "c": 27.696}, "sites": [["Li", "6c", 0, 0, 0.1417], ["Tl", "6c", 0, 0, 0.3957], ["O", "6c", 0, 0, 0.2123]], "relaxed_in": "r²SCAN+rVV10", "starting_structure": "a calculated one from the Alexandria database"}, "ground_state": {"method": "r²SCAN+rVV10", "program": "dft", "energy_above_hull_meV_per_atom": 16, "magnetic_order": "none"}, "notes_on_the_results": {"notes": ["Without the coupling, neither edge is a threefold level that lies clear of the other bands, so no split-off energy is given."]}, "run_times": {"this_property": ["r²SCAN single point, 2 runs (6 atoms): 5 s (98 k-points) and 7 s (432 k-points) on 4 vCPUs (Intel Xeon).", "r²SCAN single point with band energies, 3 runs (6 atoms, 98 k-points): from 6 s (bands at 46 k-points) to 8 s (bands at 90 k-points) on 4 vCPUs (Intel Xeon), summing to 20 s.", "r²SCAN+SOC single point with band energies (6 atoms, 98 k-points, with a search for the band edges over many further k-points): 10 s on 16 vCPUs (Intel Xeon).", "Together these used 4.8 vCPU-minutes."]}}